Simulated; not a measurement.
{"formula": "Sc6C2I11", "space_group": "P-1", "property": "band gap", "method": {"name": "HSE06, without phonons or spin–orbit coupling, but for the values that name the coupling", "program": "dft", "known_error": "We have no test on such magnets, and in our tests on 44 magnetic insulators of 3d metals HSE06 missed the measured gap by 0.7 eV on average."}, "notes": ["Whether the gap is direct is judged in the zone of the magnetic cell, which is twice as large as the crystal's primitive cell and folds its bands.", "That is with the moments along c, and is only an estimate, since a magnet's band edges may be other states in the two methods.", "The remaining notes are on the crystal's structure and ground state.", "r²SCAN+rVV10 can choose the wrong magnetic order, or give one to a crystal that really has none."], "caution": "The crystal's structure or ground state is in some doubt; see the notes after the results.", "values": {"band_gap_eV": 1.27, "gap_type": "direct", "least_direct_gap_eV": 1.27, "band_gap_with_spin_orbit_eV": 1.27, "sizes_of_the_largest_moments_within_atomic_spheres_μB": {"Sc": 0.15}}, "structure": {"cell": {"a": 9.066, "b": 10.076, "c": 14.203, "alpha": 89.32, "beta": 104.41, "gamma": 110.5}, "sites": [["Sc", "2i", 0.0687, 0.2208, 0.234], ["Sc", "2i", 0.1138, 0.5239, 0.3799], ["Sc", "2i", 0.1215, 0.5779, 0.8582], ["Sc", "2i", 0.1316, 0.8458, 0.6073], ["Sc", "2i", 0.3282, 0.6525, 0.7038], ["Sc", "2i", 0.3595, 0.9479, 0.8487], ["C", "2i", 0.0661, 0.6525, 0.7017], ["C", "2i", 0.1863, 0.7706, 0.7622], ["I", "2i", 0.1193, 0.3725, 0.0645], ["I", "2i", 0.1199, 0.7012, 0.2264], ["I", "2i", 0.118, 0.0376, 0.8929], ["I", "2i", 0.1224, 0.049, 0.3961], ["I", "2i", 0.1284, 0.3737, 0.5638], ["I", "2i", 0.3613, 0.7845, 0.5214], ["I", "2i", 0.366, 0.4665, 0.8506], ["I", "2i", 0.3767, 0.4476, 0.3504], ["I", "2i", 0.3752, 0.1189, 0.684], ["I", "2i", 0.3719, 0.1264, 0.1912], ["I", "2i", 0.3788, 0.7888, 0.0228]], "relaxed_in": "r²SCAN+rVV10", "starting_structure": "a calculated one from the Materials Project"}, "ground_state": {"method": "r²SCAN+rVV10", "program": "dft", "energy_above_hull_meV_per_atom": 0, "band_gap_eV": 0.72, "band_gap_with_spin_orbit_eV": 0.72, "magnetic_order": "antiferromagnetic", "kind_of_order_is_decided_in_this_method": false}, "notes_on_the_results": {"notes": ["Spin–orbit coupling doesn't change the gap in r²SCAN+rVV10 on this structure, and so is taken not to change HSE06's.", "The remaining notes are on the crystal's structure and ground state.", "The magnetic order is undecided, since the lowest states are too close to rank with confidence.", "The gap depends on the order: in r²SCAN+rVV10 and on the same k-points, another state, with a net moment of 1.0 μB per formula unit, has a gap that is 0.18 eV narrower."]}, "run_times": {"this_property": ["HSE06 single point with band energies (76 atoms, 2 k-points, bands at 3 k-points, spin-polarised): 4.3 min on 32 vCPUs (AMD EPYC)."]}}